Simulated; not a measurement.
{"formula": "Ag2NiF8", "space_group": "P2_1/c", "property": "orbital make-up of the electronic states", "method": {"name": "r²SCAN+U (U = 2.4 eV on Ni), with Löwdin's projections of the states", "program": "our DFT code", "known_error": "In our tests on eleven compounds of Cr to Ni, VASP's U, which acts on other orbitals than our DFT code's, gave the d states 1 to 9 points more of the valence edge, in one made the lowest empty state another band's, and moved the d states' centre up by up to 0.4 eV and the anion's p down by up to 0.6 in the five where those were compared, while another choice of orbitals often changes a share by 10 to 60% of itself."}, "notes": ["Our DFT code projects the states on free atoms' orbitals, made orthogonal by Löwdin's method, and our own script averages over energy, so counts and shares are approximate.", "A shell's centre is the mean energy of the middle 80% of its filled states, over all its element's atoms, and its marks are the means around their 10% and 90% points. Its count includes its share of the bonds, so a formally empty shell has one too.", "What a shell has below the lowest energy that is counted, as in the 2s bands of N, O and F, is left out, so its count can be short.", "Energies are from the valence-band top, and states are counted down to −12 eV. A shell may have gaps between its marks, so its centre is a mean and needn't be a level. Weight in a distant band can pull a mark far out, and the centre too.", "The U lowers the filled states of the shell that it acts on and raises the empty ones, so these figures depend on its size.", "The shares of the highest filled and the lowest empty state are means over any states that are degenerate with them. Those within 0.3 eV can differ, since a flatter band nearby can outweigh that state.", "The rest of the states lies in shells that aren't named, such as most elements' outer s, or in no orbital, as between the atoms. Most metals' empty p shells aren't projected on, so their neighbours' counts and shares take in part of that weight.", "The remaining notes are on the crystal's structure and ground state.", "In our tests on five chlorides and bromides, the gap in r²SCAN with a U was up to 1.5 eV too narrow. We have tested no fluoride, whose gap may be several eV too narrow.", "r²SCAN+U can choose the wrong magnetic order, or give one to a crystal that really has none."], "values": {"filled_shells": {"Ag 4d": {"electrons_per_atom": 8.9, "centre_eV": -3.17, "lower_mark_eV": -5.7, "upper_mark_eV": -0.7}, "Ni 3d": {"electrons_per_atom": 8.1, "centre_eV": -1.77, "lower_mark_eV": -4.7, "upper_mark_eV": -0.3}, "F 2p": {"electrons_per_atom": 5.6, "centre_eV": -2.64, "lower_mark_eV": -5.2, "upper_mark_eV": -0.7}}, "shares_within_0.3_eV_of_the_valence_band_top_percent": {"F 2p": 46, "Ni 3d": 34, "Ag 4d": 18, "the rest": 1}, "shares_within_0.3_eV_of_the_conduction_band_bottom_percent": {"F 2p": 49, "Ag 4d": 45, "Ni 3d": 2, "the rest": 4}, "shares_of_the_highest_filled_state_percent": {"F 2p": 56, "Ag 4d": 27, "Ni 3d": 15, "the rest": 2}, "shares_of_the_lowest_empty_state_percent": {"Ag 4d": 49, "F 2p": 46, "the rest": 5}}, "structure": {"cell": {"a": 5.448, "b": 5.162, "c": 10.871, "beta": 108.79}, "sites": [["Ag", "4e", 0.3591, 0.2249, 0.3259], ["Ni", "2a", 0, 0, 0], ["F", "4e", 0.0551, 0.1387, 0.1788], ["F", "4e", 0.1555, 0.1986, 0.4436], ["F", "4e", 0.3332, 0.6902, 0.5295], ["F", "4e", 0.4396, 0.7341, 0.2886]], "relaxed_in": "r²SCAN+U (U = 2.4 eV on Ni)", "starting_structure": "a guess, made by putting other elements into another crystal's structure, and relaxing or resizing it with learned potentials"}, "ground_state": {"method": "r²SCAN+U", "program": "our DFT code", "energy_above_hull_meV_per_atom": 0, "magnetic_order": "antiferromagnetic"}, "run_times": {"this_property": ["Our DFT code, r²SCAN+U single point with density of states (22 atoms, 75 k-points, 726-point k-mesh for the density of states, spin-polarised): 9.7 min on 16 vCPUs (AMD EPYC)."]}}